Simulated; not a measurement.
{"series": "Ions by the loss of C2Me2 from Cu(C2Me2)X, in the gas", "what_changes": "the ligand X", "about": "These values are gathered from the members' own records, and the series may have further members that aren't given here. A pair of members is compared in the methods that have both. The methods disagree on it if two put it in opposite orders, each by more than any stated margin, and it's otherwise too close to tell if one is within that margin. Signs are counted likewise. A percentage is null where the mean size is within the margin. Agreement between methods doesn't show that they're right.", "quantities": [{"quantity": "the threshold at 0 K of dissociative ionisation, in eV", "methods_and_checks": ["A threshold is the least energy that an electron has to bring for the parts at rest, with no barrier or resonance calculated, and a negative one means that the step gives out energy. Single points in PySCF, in a triple-zeta basis with diffuse functions (quadruple zeta for CCSD(T)), on ωB97X-D3(BJ) structures, with a shared spin–orbit shift and, unless the value is vertical, zero-point energy. A member may never have been made. Each ion has the lowest form that any start reached. Other isomers weren't searched for, and may lie lower. The check that follows covers only the members that are marked as within it. On 16 measured thresholds of dissociative ionisation (of halomethanes, three hydrides and three carbonyls), ωB97M-V is off by a mean of 0.25 eV (2.1%), which passes the limit of 3% that was set beforehand, as do its trends."], "members": [{"member": "e⁻ + CuCp(C2Me2) → CuCp⁺ + MeC≡CMe + 2 e⁻ (X = Cp)", "ωB97M-V": 9.08, "PBE0-D3(BJ)": 9.19, "r²SCAN-D4": 9.48, "B2GP-PLYP-D3(BJ)": 9.42}, {"member": "e⁻ + CuCl(C2Me2) → CuCl⁺ + MeC≡CMe + 2 e⁻ (X = Cl)", "note": "ωB97M-V is 0.35 eV from CCSD(T) for this value, so the main value is unsure.", "ωB97M-V": 11.73, "PBE0-D3(BJ)": 11.76, "r²SCAN-D4": 11.97, "B2GP-PLYP-D3(BJ)": 12.01, "CCSD(T)": 12.08}, {"member": "e⁻ + Cu(acac)(C2Me2) → Cu(acac)⁺ + MeC≡CMe + 2 e⁻ (X = acac, acetylacetonato)", "note": "The double hybrid lies 0.87 eV outside the other functionals' range for this value. Either side may be wrong, as where one determinant describes a species badly.", "ωB97M-V": 9.27, "PBE0-D3(BJ)": 9.17, "r²SCAN-D4": 9.29, "B2GP-PLYP-D3(BJ)": 10.16}], "agreement": {"margin": 0.05, "all methods": {"on_each_member's_sign": {"agree": 3, "disagree": 0}, "on_each_pair's_order": {"agree": 2, "disagree": 1}}, "PBE0-D3(BJ) against ωB97M-V": {"on_each_member's_sign": {"agree": 3, "disagree": 0}, "on_each_pair's_order": {"agree": 2, "disagree": 0, "too_close_to_tell": 1}, "mean_difference": 0.0133, "mean_absolute_difference_as_percent_of_the_mean_size": 0.8, "mean_absolute_difference_in_changes_between_members_as_percent_of_their_mean_size": 7.9}, "r²SCAN-D4 against ωB97M-V": {"on_each_member's_sign": {"agree": 3, "disagree": 0}, "on_each_pair's_order": {"agree": 2, "disagree": 1}, "mean_difference": 0.22, "mean_absolute_difference_as_percent_of_the_mean_size": 2.2, "mean_absolute_difference_in_changes_between_members_as_percent_of_their_mean_size": 14.3}, "B2GP-PLYP-D3(BJ) against ωB97M-V": {"on_each_member's_sign": {"agree": 3, "disagree": 0}, "on_each_pair's_order": {"agree": 3, "disagree": 0}, "mean_difference": 0.503, "mean_absolute_difference_as_percent_of_the_mean_size": 5.0, "mean_absolute_difference_in_changes_between_members_as_percent_of_their_mean_size": 23.0}}}, {"quantity": "the threshold at 0 K of dissociative attachment, with the electron on what remains, in eV", "methods_and_checks": ["A threshold is the least energy that an electron has to bring for the parts at rest, with no barrier or resonance calculated, and a negative one means that the step gives out energy. Single points in PySCF, in a triple-zeta basis with diffuse functions (quadruple zeta for CCSD(T)), on ωB97X-D3(BJ) structures, with a shared spin–orbit shift and, unless the value is vertical, zero-point energy. A member may never have been made. Each ion has the lowest form that any start reached. Other isomers weren't searched for, and may lie lower. Thresholds of attachment aren't checked against measurements."], "members": [{"member": "e⁻ + CuCp(C2Me2) → CuCp⁻ + MeC≡CMe (X = Cp)", "note": "CuCp⁻ keeps 1 imaginary mode, of up to 67i cm⁻¹, which pushing the atoms that way didn't remove.", "ωB97M-V": 0.85, "PBE0-D3(BJ)": 0.88, "r²SCAN-D4": 1.07, "B2GP-PLYP-D3(BJ)": 1.03}, {"member": "e⁻ + CuCl(C2Me2) → CuCl⁻ + MeC≡CMe (X = Cl)", "ωB97M-V": 0.41, "PBE0-D3(BJ)": 0.42, "r²SCAN-D4": 0.57, "B2GP-PLYP-D3(BJ)": 0.56, "CCSD(T)": 0.62}, {"member": "e⁻ + Cu(acac)(C2Me2) → Cu(acac)⁻ + MeC≡CMe (X = acac, acetylacetonato)", "ωB97M-V": 1.24, "PBE0-D3(BJ)": 1.28, "r²SCAN-D4": 1.52, "B2GP-PLYP-D3(BJ)": 1.48}], "agreement": {"margin": 0.05, "all methods": {"on_each_member's_sign": {"agree": 3, "disagree": 0}, "on_each_pair's_order": {"agree": 3, "disagree": 0}}, "PBE0-D3(BJ) against ωB97M-V": {"on_each_member's_sign": {"agree": 3, "disagree": 0}, "on_each_pair's_order": {"agree": 3, "disagree": 0}, "mean_difference": 0.0267, "mean_absolute_difference_as_percent_of_the_mean_size": 3.2, "mean_absolute_difference_in_changes_between_members_as_percent_of_their_mean_size": 3.6}, "r²SCAN-D4 against ωB97M-V": {"on_each_member's_sign": {"agree": 3, "disagree": 0}, "on_each_pair's_order": {"agree": 3, "disagree": 0}, "mean_difference": 0.22, "mean_absolute_difference_as_percent_of_the_mean_size": 26.4, "mean_absolute_difference_in_changes_between_members_as_percent_of_their_mean_size": 14.5}, "B2GP-PLYP-D3(BJ) against ωB97M-V": {"on_each_member's_sign": {"agree": 3, "disagree": 0}, "on_each_pair's_order": {"agree": 3, "disagree": 0}, "mean_difference": 0.19, "mean_absolute_difference_as_percent_of_the_mean_size": 22.8, "mean_absolute_difference_in_changes_between_members_as_percent_of_their_mean_size": 10.8}}}]}